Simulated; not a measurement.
{"formula": "YMg2", "space_group": "P6_3/mmc", "property": "surface energy and work function", "of": {"face": "(1 0 -1 0)", "termination": "Y2Mg, with 2 Mg at 0.87 Å beneath it as cut"}, "method": {"name": "r²SCAN on a slab", "program": "dft", "known_error": "In our r²SCAN tests, work functions were 0.2 eV too low on average and up to 0.7 (37 faces of 16 crystals), and five elements' mean surface energies within 21% of measurement; compounds' are untested."}, "notes": ["The surface stress is rough: in our test on one face of a metal, it went from 0.8 to 1.9 N/m with the mesh and the thickness.", "The cut breaks 26.8 Y–Mg (3.53 to 3.55 Å), 6.7 Mg–Mg (2.95 Å) and 6.7 Y–Y (3.72 Å) bonds per nm², for the two new faces together.", "The slab is bare and stoichiometric. A learned potential (PET-OMat) chose its cut and starting positions, from which r²SCAN relaxed it. A reconstruction may have been missed, and no other thickness was tried."], "values": {"surface_energy_J_per_m2": 0.97, "work_function_eV": 3.38, "tensile_surface_stress_averaged_over_directions_N_per_m": 0.6, "outer_atoms_move_out_from_slab_middle_A": {"Y": -0.21, "Mg": 0.1}}, "structure": {"cell": {"a": 6.051, "c": 9.866}, "sites": [["Y", "4f", "1/3", "2/3", 0.0652], ["Mg", "2a", 0, 0, 0], ["Mg", "6h", 0.8291, 0.6582, 0.25]], "relaxed_in": "r²SCAN", "starting_structure": "a measured one from the Crystallography Open Database", "slab": {"atoms": 24, "thickness_A": 10.5, "surface_cell": {"a": 6.05, "b": 9.87, "gamma": 90.0}}}, "ground_state": {"method": "r²SCAN", "program": "dft", "energy_above_hull_meV_per_atom": 0, "magnetic_order": "none"}, "notes_on_the_results": {"notes": ["Another cut of this face gives 1.0 J/m²."]}, "run_times": {"this_property": ["The learned potential PET-OMat, first guess at the structure, which DFT may not use (12 atoms): 8 s on 4 vCPUs (AMD EPYC).", "The learned potential PET-OMat, screening and relaxations of candidate slabs, 3 runs (at most 112 atoms): from 57 s (1 face) to 2.9 min (12 faces) on 16 vCPUs (AMD EPYC), summing to 5.1 min.", "r²SCAN relaxation in a fixed cell, 6 runs (cell with vacuum): from 22 s (24 atoms, 36 k-points, 4 steps) to 3.1 min (72 atoms, 12 k-points, 6 steps) on 16 vCPUs (AMD EPYC), summing to 8.6 min.", "r²SCAN single point, 10 runs: from 22 s (24 atoms, 81 k-points, cell with vacuum) to 1.8 min (36 atoms, 45 k-points, cell with vacuum) on 16 vCPUs (AMD EPYC), summing to 9.7 min.", "r²SCAN single point (12 atoms, 567 k-points): 13 s on 4 vCPUs (AMD EPYC).", "Together these used 6.3 vCPU-hours.", "These runs were for 6 cuts of its faces together."]}}